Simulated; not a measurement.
{"formula": "MgCd2ZnSe4", "space_group": "I-4", "property": "Seebeck coefficient against doping and temperature", "of": {"carriers": "electrons"}, "method": {"name": "Boltzmann equation at a constant relaxation time, on r²SCAN's bands with spin–orbit coupling and without rVV10", "program": "The DFT code and BoltzTraP2 26.3.1"}, "notes": ["BoltzTraP2 interpolated the bands from 141 k-points that symmetry leaves distinct, and misses further points near the edges by about 1 meV.", "Each mass is that of one parabolic band with as many electrons and the same conductivity or Seebeck coefficient.", "The values without an axis are for grains of all orientations side by side.", "While one sign of carrier conducts, the coefficient depends on how the relaxation time changes with energy, and not on its length. The second set of values has scattering in proportion to the density of states, which in doped crystals missed measurements by more, nearly always falling short, and sometimes had the wrong sign.", "The highest power factor is sought among the dopings of 10¹⁷ to 10²¹ per cm³ that give the coefficient the carriers' own sign, and leave the Fermi level within 0.5 eV of the gap.", "Doping only moves the Fermi level in the static crystal's bands, which is crude at 10²¹ per cm³. Phonon drag and polarons are left out, and whether the crystal can be so doped or so heated isn't calculated.", "The remaining notes are on the crystal's structure and ground state.", "The gap in r²SCAN+rVV10 is typically 20 to 30% too narrow, by our tests."], "caution": "Some of these results are doubtful; see the notes after them.", "structure": {"cell": {"a": 5.946, "c": 11.843}, "sites": [["Mg", "2a", 0, 0, 0], ["Cd", "2b", 0, 0, 0.5], ["Cd", "2c", 0, 0.5, 0.25], ["Zn", "2d", 0, 0.5, 0.75], ["Se", "8g", 0.2299, 0.2579, 0.8716]], "relaxed_in": "r²SCAN+rVV10", "starting_structure": "a calculated one from the Open Quantum Materials Database"}, "values": {"net_doping_per_cm3": [1e+18, 1e+19, 1e+20, 1e+21], "seebeck_coefficient_microvolt_per_K": {"300 K": [-249, -91, -24, null], "600 K": [-339, -159, -49, null], "900 K": [-395, -207, -73, null]}, "seebeck_coefficient_with_scattering_by_density_of_states_microvolt_per_K": {"300 K": [-200, -57, -7, null], "600 K": [-284, -110, -16, null], "900 K": [-336, -151, -27, null]}, "seebeck_coefficient_by_axis_microvolt_per_K": {"a": {"300 K": [-249, -91, -25, null], "600 K": [-340, -159, -49, null], "900 K": [-396, -208, -73, null]}, "c": {"300 K": [-249, -91, -24, null], "600 K": [-339, -158, -49, null], "900 K": [-395, -207, -72, null]}}, "conductivity_over_relaxation_time_1e18_per_ohm_m_s": {"300 K": [0.18, 1.7, 12, null], "600 K": [0.17, 1.6, 12, null], "900 K": [0.16, 1.5, 12, null]}, "conductivity_over_relaxation_time_by_axis_1e18_per_ohm_m_s": {"a": {"300 K": [0.18, 1.7, 13, null], "600 K": [0.17, 1.6, 12, null], "900 K": [0.16, 1.5, 12, null]}, "c": {"300 K": [0.18, 1.7, 12, null], "600 K": [0.17, 1.6, 12, null], "900 K": [0.16, 1.5, 12, null]}}, "undoped_seebeck_coefficient_microvolt_per_K": {"900 K": -674}, "undoped_seebeck_coefficient_with_scattering_by_density_of_states_microvolt_per_K": {"900 K": -922}, "undoped_seebeck_coefficient_by_axis_microvolt_per_K": {"a": {"900 K": -677}, "c": {"900 K": -668}}, "undoped_conductivity_over_relaxation_time_1e18_per_ohm_m_s": {"900 K": 0.00018}, "undoped_conductivity_over_relaxation_time_by_axis_1e18_per_ohm_m_s": {"a": {"900 K": 0.00018}, "c": {"900 K": 0.00017}}, "undoped_carriers_of_each_sign_per_cm3": {"900 K": 950000000000000.0}, "fermi_level_above_the_conduction_band_bottom_eV": {"300 K": [0.0, 0.11, 0.43, null], "600 K": [-0.07, 0.08, 0.42, null], "900 K": [-0.16, 0.04, 0.41, null]}, "conductivity_mass_in_electron_masses": {"300 K": [0.15, 0.16, 0.23, null], "600 K": [0.16, 0.17, 0.23, null], "900 K": [0.18, 0.18, 0.23, null]}, "seebeck_mass_in_electron_masses": {"300 K": [0.15, 0.15, 0.18, null], "600 K": [0.15, 0.15, 0.18, null], "900 K": [0.16, 0.16, 0.18, null]}, "highest_power_factor_over_relaxation_time_1e10_W_per_m_K2_s": {"300 K": 1.5, "600 K": 4.2, "900 K": 7.4}, "doping_at_that_power_factor_per_cm3": {"300 K": 5e+18, "600 K": 1e+19, "900 K": 3e+19}, "seebeck_coefficient_at_that_power_factor_microvolt_per_K": {"300 K": -133, "600 K": -133, "900 K": -136}, "gap_of_these_bands_eV": 1.67}, "ground_state": {"method": "r²SCAN+rVV10", "program": "dft", "energy_above_hull_meV_per_atom": 12, "magnetic_order": "none"}, "notes_on_the_results": {"notes": ["The bands have a gap of 1.67 eV, against a gap of 1.78 eV without spin–orbit coupling.", "Within 0.3 eV of their bottom, the conduction bands have minima at Γ (one valley).", "The undoped values hang on the gap, and the coefficient above all on the assumption that electrons and holes have the same relaxation time. At 900 K they hold only for a perfect crystal, since a real one's defects can outnumber so few carriers. At 900 K the coefficient can be tens of μV/K off, since the sums count no state over 18 kT from the Fermi level. At 300 and 600 K the gap is too wide for the sums to give them.", "A null Seebeck coefficient at one doping is where the Fermi level would lie over 0.5 eV beyond the gap, which wasn't calculated."], "on_the_method": {"known_error": "In our only tests with gaps over 1 eV in r²SCAN, on three oxides and TiCoSb, whose gaps reach 2.2 eV, it fell short of all 14 measured coefficients, typically by a third."}}, "run_times": {"this_property": ["r²SCAN single point, 2 runs (8 atoms): 6 s (4×4×4 k-mesh) and 14 s (200 k-points) on 4 vCPUs.", "r²SCAN single point with band energies, 2 runs (8 atoms, 4×4×4 k-mesh): 11 s (bands at 62 k-points) and 14 s (bands at 3 k-points) on 4 vCPUs (Intel Xeon).", "r²SCAN+SOC single point with band energies, 4 runs (8 atoms, 4×4×4 k-mesh): from 14 s (bands at 15 k-points) to 34 s (bands at 84 k-points) on 16 vCPUs (AMD EPYC), summing to 86 s.", "BoltzTraP2, band interpolation and Boltzmann transport (8 atoms, 14 bands, 141 irreducible k-points): 12 s on 4 vCPUs (AMD EPYC).", "BoltzTraP2, band interpolation and search for valleys (8 atoms, 14 bands, 141 irreducible k-points): 11 s on 4 vCPUs (AMD EPYC).", "Together these used 27 vCPU-minutes."]}}